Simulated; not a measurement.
{"formula": "Ti4Ir2Cu3", "space_group": "P-3m1", "property": "plasma frequency and Fermi velocity", "method": {"name": "r²SCAN", "program": "The DFT code and BoltzTraP2 26.3.1", "known_error": "In our tests on 28 metals, its plasma frequencies missed the measured ones by 13% in the median and were mostly too high, most of all in the magnets Fe and FeSn, at 1.7 and 2.6 times the measured."}, "notes": ["BoltzTraP2 interpolated the bands from 1662 irreducible k-points. The sums over the Fermi surface are at 300 K, without spin–orbit coupling. The plasma frequency is Drude's, unscreened. All electrons are taken to have one mean free path λ, which isn't calculated. Correlations that make electrons heavier are left out.", "These are the figures of the magnetic order that is given, and can change much with that order.", "The remaining notes are on the crystal's structure and ground state.", "r²SCAN can give a metal moments that are too large, or that the real one lacks, and can choose the wrong order."], "caution": "The crystal's structure or ground state is in some doubt; see the notes after the results.", "values": {"plasma_frequency_eV": 1.84, "rms_fermi_velocity_1e5_m_per_s": 2.27, "resistivity_times_mean_free_path_1e-16_ohm_m2": 36.5, "lowest_plasma_frequency_eV": 1.7, "highest_plasma_frequency_eV": 1.91, "resistivity_times_mean_free_path_along_best_axis_1e-16_ohm_m2": 33.6, "resistivity_times_mean_free_path_along_worst_axis_1e-16_ohm_m2": 43.8}, "structure": {"cell": {"a": 4.284, "c": 8.172}, "sites": [["Ti", "2c", 0, 0, 0.337], ["Ti", "2d", "1/3", "2/3", 0.1129], ["Ir", "2d", "1/3", "2/3", 0.7961], ["Cu", "1a", 0, 0, 0], ["Cu", "2d", "1/3", "2/3", 0.4676]], "relaxed_in": "r²SCAN", "starting_structure": "a calculated one from the Alexandria database"}, "ground_state": {"method": "r²SCAN", "program": "dft", "energy_above_hull_meV_per_atom": 67, "magnetic_order": "antiferromagnetic"}, "notes_on_the_results": {"notes": ["The plasma frequency is 1.91 eV in the ab plane and 1.70 along c, with a root mean square of 1.84. On their own k-mesh, these sums have 0.36 states per eV and atom at the Fermi level.", "The resistivity times λ is 33.6 × 10⁻¹⁶ Ω m² in the ab plane and 43.8 along c, with a harmonic mean of 36.5.", "The remaining notes are on the crystal's structure and ground state.", "The crystal's relaxation moved far from the starting structure.", "The crystal's relaxation began in space group C2/m with 9 atoms in the primitive cell, and ended within 0.03 Å of the higher symmetry of space group P-3m1."]}, "run_times": {"this_property": ["r²SCAN single point with band energies, 13 runs (18 atoms, 384 k-points, spin-polarised): from 69 s (bands at 266 k-points) to 2.1 min (bands at 320 k-points) on 16 vCPUs, summing to 21 min.", "BoltzTraP2, band interpolation and Boltzmann transport, 4 runs (18 atoms, 20 bands): from 5 s (221 irreducible k-points) to 17 s (1,662 irreducible k-points) on 4 vCPUs (Intel Xeon), summing to 37 s.", "Together these used 5.5 vCPU-hours."]}}